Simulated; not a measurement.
{"formula": "K2Au2P2Se6", "space_group": "C2/m", "property": "lattice thermal conductivity", "of": {"temperature_K": 300}, "method": {"name": "harmonic phonons by finite displacements in r²SCAN+rVV10", "program": "Our DFT code for the forces and phonopy 4.13 for the interpolation, with our own scripts for the force constants and sums", "known_error": "In our tests of r²SCAN, 11 of 136 crystals with a measured structure had an imaginary mode, and in 7 crystals whose lowest mode was at 20i to 73i cm⁻¹, VASP's lay within 9 cm⁻¹ of it."}, "notes": ["Wavevectors q are in the reciprocal axes of the conventional cell.", "The values leave out spin–orbit coupling.", "The remaining notes are on the crystal's structure and ground state.", "The gap in r²SCAN+rVV10 is typically 20 to 30% too narrow, by our tests."], "caution": "Some of these results are doubtful; see the notes after them.", "structure": {"cell": {"a": 12.111, "b": 7.197, "c": 8.119, "beta": 115.47}, "sites": [["K", "4i", 0.2, 0, 0.7439], ["Au", "4g", 0, 0.2392, 0], ["P", "4i", 0.4767, 0, 0.3498], ["Se", "4i", 0.2822, 0, 0.1941], ["Se", "8j", 0.0759, 0.2463, 0.3283]], "relaxed_in": "r²SCAN+rVV10", "starting_structure": "a calculated one from the Materials Project"}, "values": {"conductivity_W_per_m_K": null}, "ground_state": {"method": "r²SCAN+rVV10", "program": "our DFT code", "energy_above_hull_meV_per_atom": 0, "magnetic_order": "none"}, "notes_on_the_results": {"notes": ["No conductivity was calculated, since the Boltzmann equation needs every phonon to be real.", "There are imaginary modes at 1 of the 7 wavevectors that were calculated. The lowest calculated mode is 9i cm⁻¹ at q = (1/3, 0, −1/3). It has 74% of its kinetic energy on Se and 18% on Au. Se moves furthest. So the crystal would probably distort at 0 K, unless zero-point motion prevents it. Heat can make such a structure stable, which harmonic phonons can't show."]}, "run_times": {"this_property": ["Our DFT code, r²SCAN+rVV10 single point (12 atoms, 96 k-points): 28 s on 4 vCPUs (AMD EPYC).", "Our DFT code, r²SCAN+rVV10 single point, 103 runs: from 8 s (12 atoms, 108 k-points) to 2.1 min (72 atoms, 18 k-points) on 16 vCPUs, summing to 60 min.", "Our DFT code, r²SCAN DFPT permittivity and Born charges with their ground state (12 atoms, 72 k-points, further k-points of its own for the field's response): 67 s on 16 vCPUs (AMD EPYC).", "phonopy, phonon spectrum and thermal properties from given force constants (12 atoms): 4 s on 4 vCPUs (AMD EPYC).", "phonopy, phonon density of states from given force constants (12 atoms): 3 s on 4 vCPUs (AMD EPYC).", "Together these used 16 vCPU-hours."]}}